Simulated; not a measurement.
{"step": "RhCl(PF3)2* → Rh(PF3)2* + Cl*", "covered_by": "Cl*, 10 in the cell, or 6.4 a nm²", "face": "Rh(111)", "about": "Part of a network of reactions for the thermal atomic layer deposition of Rh on itself. The slab was cut from the crystal at rev-vdW-DF2's lattice (a = 3.811 Å), and is 6.6 Å thick, with its lowest 50% of atoms held. In rev-vdW-DF2's tests of this slab with Cl, CO and an adatom, a finer k-mesh than the energies' moved an energy of adsorption by up to 0.01 eV (0.6%), a wider cell (where the site was the same) by 0.04 eV (2.1%), and more held layers by 0.06 eV (3.0%), where the percentages are of those energies' mean size. The clean slab has no moment in rev-vdW-DF2, but r²SCAN+rVV10 has a magnetic state that is 3 meV an atom lower, which isn't used.", "method": "Plane-wave PAW DFT in our DFT code. rev-vdW-DF2 made the structures and vibrations, from starts that learned potentials proposed, and r²SCAN+rVV10, optB88-vdW and RPBE are single points on those structures. optB88-vdW is close kin to rev-vdW-DF2, so their agreement shows little. RPBE has no dispersion, so it binds large fragments too weakly, to the slab and to each other. A star marks what is adsorbed. Energies are electronic, with no zero-point energy unless they say so. PET-MAD ran with D3 dispersion. The slab is Rh100, with its lowest 50 atoms held, in a cell of 1.57 nm² by 25 Å, with a dipole correction. Its k-mesh is 2×2 shifted for structures and 3×3 for energies, which are extrapolated from a Gaussian smearing of 0.2 eV. Each energy had a search for lower electronic states. rev-vdW-DF2's also tested for a magnet, and the other methods have spin only where it found one. In a bond or a structure the slab's atoms are marked (s) and the layer's (l), and z is from the slab's highest atom under the layer alone. Atoms count as bonded within 1.22 times the sum of their covalent radii plus 0.1 Å, and hollows of different stacking aren't told apart. Wavenumbers are with the slab held still, so by the reduced mass the stretch of a bond to one of its atoms is too low, by up to about half where that atom is much the lighter. The layer is held still too, so the stretch of a heavy atom's bond to one of its light atoms can be several times too low. The layer's copies are spectators, and whatever the equation names is added to them. Every structure has that same count, which stay whole on the slab but are arranged anew, and its energy is taken against the layer alone, as its own search arranged it, which needn't be the lowest way. What is added can squeeze the spectators into the rest of a small cell, which can cost more than on a wide face at this coverage. Only a metal atom that is added, bare or in a complex, may bond to spectators, and not if one of its ligands is their like. Any other bond to one counts as another species, and so as another step. Whether such a layer would form, or last at a process's temperature, isn't tested here. Each reactant and product is at its lowest found, in a cell of its own with the whole layer. But RhCl(PF3)2* was sought by landing the free molecule, so a lower form may lie behind a barrier. A path may pass through such a form, and the values still count from the given one.", "the_layer_alone_in_rev-vdW-DF2": {"copies_by_their_bonds": {"Cl to 2 Rh": 5, "Cl to 3 Rh": 5}}, "search": "The learned potential PET-MAD began 18 scans and 40 guesses with the bonds half made, tried tops in 80 further arrangements of the spectators, and refined the lowest. DFT tried 3 of its lowest paths, and a lower one may exist. Moves between sites, of the spectators too, are taken to be faster than the step.", "known_errors": ["Against 15 barriers of small molecules on Ru, Rh, Ir and NiAl, derived from measurements (three are those of functionals that match molecular beams, one of them RPBE), the mean absolute error was 0.41 eV (46% of the mean size) in rev-vdW-DF2, 0.50 (55%) in r²SCAN+rVV10, 0.35 (39%) in optB88-vdW and 0.16 (18%) in RPBE. On average rev-vdW-DF2 put the 7 from the gas 0.56 eV (77%) too low, the 5 splittings on the surface 0.29 eV (31%) too low and the 3 recombinations 0.28 eV (22%) too high. In rev-vdW-DF2, 29 differences between them of over 0.2 eV (0.87 on average) were 58% off, and 86% had the right sign. So rev-vdW-DF2 missed our pass mark (0.2 eV and 25%, with differences under 50% off and 85% right in sign). RPBE met it. Trends between faces are barely tested. No measured case had a halogen, a precursor or a large ligand, or was on Mo or a silicide.", "In all 26 whole reactions that were checked against tabulated enthalpies (of metal halides, carbonyls and RuO₄), all four methods put the way from the gaseous precursor to the film too far uphill, by a mean 1.6 to 1.9 eV a molecule (47% to 57% of the mean size). Their spread doesn't show this error, and how it's shared among the steps is unknown.", "That check is of clean faces. Among spectators only two values were checked, water's binding among O on Ru and CO's barrier to burning among O on Rh (with 0.44 of a layer, against the measured 0.5), and the mean absolute error was 0.18 eV (20% of the mean size) in rev-vdW-DF2, 0.33 (37%) in r²SCAN+rVV10, 0.18 (21%) in optB88-vdW and 0.27 (30%) in RPBE. These are too few for a pass.", "A lower arrangement may exist. A fragment that is no step's reactant has seldom had such a start.", "Of 161 random states and tops on covered faces, a search twice as long from another seed found one lower by over 0.1 eV for 29 (18%), by 1.12 eV at most, and only a higher one for 25. It found one for 1 of the 2 that had none.", "In 14 random cases with no spin in the narrower cells, VASP's r²SCAN+rVV10 gave the saddles' heights over their two ends within 0.008 eV of this program's on average (1.0% of their mean size), and 0.04 eV at worst."], "outcome": "The top is a saddle that was converged on DFT's forces, with a negative curvature along its mode. DFT relaxations from its two sides gave the structures before and after it. Those could stop at 0.05 eV/Å, so either may be a shelf and no true minimum.", "top_above_the_reactants_eV": {"covered": {"rev-vdW-DF2": 0.44, "r²SCAN+rVV10": 0.47, "optB88-vdW": 0.45, "RPBE": 0.43, "range": "0.04 eV, 9% of their mean size (0.03 eV without RPBE)"}, "clean": {"rev-vdW-DF2": 0.07, "r²SCAN+rVV10": 0.2, "optB88-vdW": 0.06, "RPBE": -0.13}}, "top_above_the_free_molecule_eV": {"covered": {"rev-vdW-DF2": -1.47, "r²SCAN+rVV10": -1.67, "optB88-vdW": -1.7, "RPBE": 0.58, "range": "2.28 eV, 168% of their mean size (0.23 eV without RPBE)", "signs": "differ, but only by RPBE's"}, "clean": {"rev-vdW-DF2": -3.25, "r²SCAN+rVV10": -3.66, "optB88-vdW": -3.34, "RPBE": -1.61}}, "rise_of_the_top_from_the_clean_face_eV": {"rev-vdW-DF2": 1.78, "r²SCAN+rVV10": 1.99, "optB88-vdW": 1.64, "RPBE": 2.19, "range": "0.55 eV, 29% of their mean size (0.35 eV without RPBE)", "signs": "agree"}, "rates": {"about": "By transition-state theory, at kT/h over the highest in free energy of the top and the two sides, with no tunnelling, diffusion or count of equivalent paths. Where two fragments meet, a constant is per site, and is to be multiplied by both coverages. The adsorbate's atoms vibrate harmonically on a rigid slab, with imaginary modes and those under 50 cm⁻¹ raised to that, which understates the entropy of what is loosely bound. They leave out the layer's own vibrations and the entropy of its arrangements. The products apart have no energy here, so no rise to them is counted.", "°C": [200, 300, 400], "forward": {"rev-vdW-DF2_zero_point_change_to_the_top_eV": -0.02, "rev-vdW-DF2_prefactor_over_the_top_at_300_°C_per_s": "7.5e+12", "log10_rate_constant_per_s": {"rev-vdW-DF2": [8.3, 9.1, 9.7], "r²SCAN+rVV10": [8.0, 8.8, 9.5], "optB88-vdW": [8.2, 9.1, 9.7], "RPBE": [8.5, 9.2, 9.8], "range": [0.5, 0.4, 0.3], "range_without_RPBE": [0.3, 0.3, 0.2]}}, "from_the_gas": {"about": "Of an ideal gas that is trapped at every collision, and then either leaves or takes this step, on 15 sites a nm². It assumes a free way to where the path begins, which may be a ready hole in the layer, so the real chance may be orders of magnitude lower.", "collisions_per_site_and_s_at_10_Pa": [4600.0, 4100.0, 3800.0], "log10_chance_per_collision_if_the_way_in_is_free": {"rev-vdW-DF2": [0.0, 0.0, 0.0], "r²SCAN+rVV10": [0.0, 0.0, 0.0], "optB88-vdW": [0.0, 0.0, 0.0], "RPBE": [-12.4, -11.1, -10.2], "range": [12.4, 11.1, 10.2], "range_without_RPBE": [0.0, 0.0, 0.0]}}}, "in_rev-vdW-DF2": {"apart": {"RhCl(PF3)2*": "Rh to 3 Rh; Cl to 1 Rh"}, "along_the_path": {"before": {"eV_against_the_top_on_the_structures_mesh": -0.26, "parting_Rh1–Cl2_Å": 2.45, "bonded": "Rh to 3 Rh; Cl to 1 Rh"}, "top": {"eV_against_the_top_on_the_structures_mesh": 0.0, "parting_Rh1–Cl2_Å": 3.01, "bonded": "Rh to 4 Rh; Cl to 2 Rh"}, "after": {"eV_against_the_top_on_the_structures_mesh": -0.04, "parting_Rh1–Cl2_Å": 3.46, "bonded": "Rh to 4 Rh; Cl to 2 Rh"}}, "at_the_top": {"bonds_to_the_slab_Å": {"Rh1–Rh(s)": [2.58, 2.6, 3.02, 3.13], "Cl2–Rh(s)": [2.33, 2.65]}, "own_bonds_Å": {"Rh1–P4": 2.18, "F3–P4": 1.57, "P4–F5": 1.58, "P4–F6": 1.57, "Rh1–P8": 2.19, "F7–P8": 1.58, "P8–F9": 1.57, "P8–F10": 1.57}, "bader_charge_e": -0.24, "bader_charges_e": {"Rh1": -0.03, "Cl2": -0.36, "F3": -0.81, "P4": 2.46, "F5": -0.79, "F6": -0.79, "F7": -0.79, "P8": 2.45, "F9": -0.79, "F10": -0.8}, "work_function_eV": {"the_layer_alone": 5.53, "with_it": 5.91}, "wavenumbers_cm-1": "36i 30 37 45 47 61 63 70 88 102 123 167 179 191 200 255 255 281 342 349 357 364 483 496 794 819 827 834 840 850", "to_the_nearest_spectators_Å": ["F3–Cl(l) 2.91", "F10–Cl(l) 2.98", "F9–Cl(l) 3.07"], "structure_Å": "Rh1 0.00 0.00 2.14; Cl2 -2.23 2.02 2.09; F3 -2.14 -2.25 3.22; P4 -0.96 -1.29 3.61; F5 -1.68 -0.59 4.83; F6 -0.08 -2.32 4.42; F7 0.89 0.60 5.21; P8 1.16 1.00 3.70; F9 1.10 2.56 3.89; F10 2.72 0.81 3.73; Rh(s) -0.60 -1.28 -0.04; Rh(s) -1.86 1.05 0.01; Rh(s) 2.05 -1.26 0.13; Rh(s) 0.82 1.08 -0.06; Rh(s) -3.25 3.36 0.03; Cl(l) -3.44 -4.44 1.82; Cl(l) 4.93 0.27 1.80; Cl(l) 0.09 4.72 1.95"}}, "notes": ["Where a top lies below the reactants or the products, the barrier is only the rise to the higher of those.", "In RPBE the reactant lies above the free molecule at this structure, so barriers and rates from that state mean little there."], "doubts": ["The barrier to getting through the layer from the gas has no estimate here, and may be what limits this step.", "Some of these results are doubtful; see the notes after them."], "notes_on_the_results": {"doubts": ["On PET-MAD 12 of 64 starts of RhCl(PF3)2* on the clean face broke up, so it may split as it lands. Its state is only the lowest that stayed whole."]}, "run_times": ["a search for a fragment's layers with the learned potential PET-MAD (125 atoms): 3,957 s on 16 vCPUs (AMD EPYC).", "anneals by molecular dynamics, and relaxations with a learned potential, and not DFT (110 atoms): 40 s on one shared H100.", "relaxations with a learned potential, and not DFT (110 atoms): 1 s on one shared H100.", "rev-vdW-DF2 relaxation of a slab in our DFT code, 4 runs (110 atoms): 103 to 209 s each on 16 vCPUs (AMD EPYC, Intel Xeon).", "rev-vdW-DF2 single point on a slab in our DFT code, with a search for lower electronic states, 4 runs (110 to 120 atoms): 184 to 1,489 s each on 16 vCPUs (AMD EPYC, Intel Xeon).", "a search for a fragment's poses with the learned potential PET-MAD (110 atoms): 782 s on 16 vCPUs (AMD EPYC).", "a search for a step's saddles with the learned potential PET-MAD, 2 runs (110 to 120 atoms): 1,114 to 1,475 s each on 16 vCPUs (AMD EPYC).", "a search for a fragment's poses among spectators with the learned potential PET-MAD (120 atoms): 747 s on 16 vCPUs (AMD EPYC).", "rev-vdW-DF2 search for a saddle and its ends in our DFT code, with the learned potential PET-MAD choosing the steps (120 atoms): 2,861 s on 16 vCPUs (Intel Xeon).", "r²SCAN+rVV10 single point on a slab in our DFT code, with a search for lower electronic states, 2 runs (110 to 120 atoms): 798 to 1,228 s each on 16 vCPUs (AMD EPYC, Intel Xeon).", "optB88-vdW single point on a slab in our DFT code, with a search for lower electronic states, 2 runs (110 to 120 atoms): 136 to 314 s each on 16 vCPUs (AMD EPYC, Intel Xeon).", "RPBE single point on a slab in our DFT code, with a search for lower electronic states, 2 runs (110 to 120 atoms): 111 to 154 s each on 16 vCPUs (AMD EPYC, Intel Xeon).", "rev-vdW-DF2 force constants of an adsorbate by finite differences in our DFT code, 2 runs (120 atoms): 1,100 to 1,455 s each on 16 vCPUs (AMD EPYC, Intel Xeon)."]}